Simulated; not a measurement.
{"material": "Cd on AlSb(001)", "family": "semiconductors under one contact", "design": {"semiconductor": "AlSb", "face": "(001)", "contact": "Cd"}, "name": "Cd on AlSb(001)", "semiconductor": "AlSb", "semiconductor_face": "(001)", "contact": "Cd", "contact_structure": "hcp", "contact_space_group": "P6_3/mmc", "spin": "none, so any magnetic order is left out", "terminating_element": null, "segregated_element": null, "method": "Periodic cells of alternating semiconductor and contact, each with two interfaces and its own orientation of the contact, which takes the strain. The learned potential PET-MAD chose each cell's endings and arrangement. Our DFT code then relaxed all but the semiconductor's middle in r²SCAN (PAW, 480 eV). A barrier joins r²SCAN's Fermi level to the bulk's HSE06 band edges through the electrostatic potential in that middle, with spin–orbit coupling in the valence edge. It and the interface energy are means of the cell's two interfaces. The interface energy is against the bulk semiconductor and the strained contact, whose strain energy is the learned potential's, at the chemical potentials given, which are in the middle of any range that is left free, and against the pure element for any added atoms. That with no reservoir has each cell at the potentials that favour it least, of those that the two crystals allow. A relaxation has settled once its forces are under 0.12 eV/Å and the next step promises under 0.03 eV, or once they are under 0.35 eV/Å and two steps have gained under 0.03 eV.", "check_against_measurements": {"summary": "The calculated electron barriers were compared with 84 published values, for cleanly laid metals and a few silicides on 16 semiconductors, and their difference between two semiconductors under one contact was 0.42 eV off (root mean square), or 0.38 eV without two partly finished cases. Diamond, SiC, GaN and ZnO were then set aside, as their barriers had been 0.6 to 1.2 eV off in separate checks of changing the contact, and on the other eleven it was 0.30 eV off, against 0.58 eV for predicting none, with barriers that were 0.16 eV too low on average, and nearly 0.4 eV on ZnS, ZnTe and CdTe. The difference between two contacts on one III–V crystal was worse than predicting none, and so was that between two nitrides or other such compounds on Si or Ge. On Ge, counting a later comparison, six of the seven contacts that were calculated under 0.35 eV measure 0.49 to 0.60. The ordered alloys, InAs, GaSb, AlSb, AlP, BP, BAs, BeTe, CdSe, the polar faces of CdS, compound contacts on any of these but Si and Ge, hole barriers, interface energies and the effect of changing the face are unchecked.", "properties": {"electron barrier": {"bar": "missed, with an error in a change of 0.42 eV, against a bar of 0.40 and 1.50 for predicting no change, once two partly finished cases are counted", "least_change_taken_as_resolved": "0.45 eV"}}, "failed": {"a barrier's change between two contacts on one III–V crystal": "an error in a change of 0.22 eV, against a bar of 0.40 and 0.17 for predicting no change", "a barrier's change between two nitrides or other such compounds on Si or Ge": "an error in a change of 0.36 eV, against a bar of 0.40 and 0.26 for predicting no change"}}, "notes": ["every interface is clean and at 0 K; the search lets the outer 3 to 4 Å of each crystal mix, which for a reactive metal can take up most or all of the contact, as that may be only 11 Å thick", "the search is short and can miss the lowest arrangement, and the barriers have no image lowering or band bending", "the k-mesh is shifted to leave out the zone's centre, so states at a band's very edge aren't sampled; a negative barrier means that the Fermi level lies in the band, and its size is rough", "VASP supplied the band edges' small steps from the k-mesh to the true extrema, and the spin–orbit shift"], "caution": "Some of these results are doubtful; see the notes after them.", "electron_barrier_eV": 1.25, "hole_barrier_eV": 0.32, "hse06_band_gap_eV": 1.57, "interface_energy_J_per_m2": 0.48, "interface_energy_with_no_reservoir_J_per_m2": 0.6, "values_are": "means over the cells", "cells_without_a_result": 0, "barrier_standard_error_eV": 0.07, "barrier_standard_error_is": "from the 0.14 eV by which such a contact's cells usually scatter", "chemical_potentials_against_the_elements_eV": {"Al": -0.27, "Sb": -0.27, "Cd": 0.0}, "cells": [{"contact_face": "(0001)", "contact_strains_percent": [4.2, 0.3], "area_angstrom2": 95.5, "formula": "Al40Cd58Sb45", "electron_barrier_eV": 1.31, "hole_barrier_eV": 0.26, "interface_energy_J_per_m2": 0.42, "k_mesh": [4, 2, 1], "largest_force_eV_per_angstrom": 0.049, "relaxation_settled": true, "thickest_mixed_layer_angstrom": 0.0, "contact_atoms": 58, "contact_atoms_over_3.6_angstrom_from_the_semiconductors": 48, "structure_from_the_learned_potential": {"lattice_angstrom": [[4.37, 4.37, 0.0], [-13.11, 8.74, 0.0], [-3.208, 2.924, 40.963]], "species": ["Cd", "Cd", "Cd", "Cd", "Cd", "Cd", "Cd", "Cd", "Cd", "Cd", "Cd", "Cd", "Cd", "Cd", "Cd", "Cd", "Cd", "Sb", "Sb", "Sb", "Sb", "Sb", "Al", "Al", "Al", "Al", "Al", "Sb", "Sb", "Sb", "Sb", "Sb", "Al", "Al", "Al", "Al", "Al", "Sb", "Sb", "Sb", "Sb", "Sb", "Al", "Al", "Al", "Al", "Al", "Sb", "Sb", "Sb", "Sb", "Sb", "Al", "Al", "Al", "Al", "Al", "Sb", "Sb", "Sb", "Sb", "Sb", "Al", "Al", "Al", "Al", "Al", "Sb", "Sb", "Sb", "Sb", "Sb", "Al", "Al", "Al", "Al", "Al", "Sb", "Sb", "Sb", "Sb", "Sb", "Al", "Al", "Al", "Al", "Al", "Sb", "Sb", "Sb", "Sb", "Sb", "Al", "Al", "Al", "Al", "Al", "Sb", "Sb", "Sb", "Sb", "Sb", "Cd", "Cd", "Cd", "Cd", "Cd", "Cd", "Cd", "Cd", "Cd", "Cd", "Cd", "Cd", "Cd", "Cd", "Cd", "Cd", "Cd", "Cd", "Cd", "Cd", "Cd", "Cd", "Cd", "Cd", "Cd", "Cd", "Cd", "Cd", "Cd", "Cd", "Cd", "Cd", "Cd", "Cd", "Cd", "Cd", "Cd", "Cd", "Cd", "Cd", "Cd"], "cartesian_positions_angstrom": [[-4.903, 8.34, -17.553], [-8.406, 11.891, -17.428], [-1.249, 4.853, -17.307], [-7.746, 9.021, -17.372], [-4.122, 5.496, -17.454], [-3.342, 2.543, -17.046], [1.947, 4.072, -17.069], [-9.981, 6.793, -16.907], [-0.403, 2.056, -16.957], [-10.708, 9.803, -16.971], [-1.999, 7.646, -16.938], [-6.979, 6.204, -16.896], [4.263, 4.388, -14.848], [-9.036, 8.718, -14.755], [-4.032, 8.799, -14.828], [-4.45, 4.351, -14.818], [0.118, 4.358, -14.76], [-8.748, 10.944, -13.164], [-4.352, 6.582, -13.203], [0.003, 6.558, -13.111], [-8.736, 6.55, -13.089], [0.003, 2.16, -13.097], [-6.576, 10.9, -11.608], [-6.518, 6.6, -11.626], [-2.204, 6.543, -11.618], [-10.906, 10.925, -11.599], [-2.187, 2.202, -11.585], [-6.551, 4.386, -10.088], [-10.923, 8.729, -10.061], [2.18, 4.373, -10.046], [-6.557, 8.742, -10.032], [-2.187, 4.383, -10.034], [-4.352, 8.749, -8.514], [-8.75, 8.734, -8.497], [4.371, 4.371, -8.509], [-4.386, 4.375, -8.509], [0.0, 4.375, -8.494], [0.0, 2.184, -6.955], [-8.738, 6.552, -6.951], [-8.74, 10.926, -6.956], [-0.0, 6.563, -6.954], [-4.369, 6.562, -6.96], [-6.555, 10.925, -5.408], [-2.185, 6.555, -5.408], [-6.555, 6.555, -5.408], [2.185, 2.185, -5.408], [-2.185, 2.185, -5.408], [-10.925, 8.74, -3.863], [-6.555, 4.37, -3.863], [-6.555, 8.74, -3.863], [2.185, 4.37, -3.863], [-2.185, 4.37, -3.863], [-4.37, 8.74, -2.318], [0.0, 4.37, -2.318], [-4.37, 4.37, -2.318], [-8.74, 8.74, -2.318], [-8.74, 13.11, -2.318], [-8.74, 6.555, -0.772], [0.0, 6.555, -0.772], [-4.37, 6.555, -0.772], [-8.74, 10.925, -0.772], [0.0, 2.185, -0.772], [-2.185, 6.555, 0.772], [2.185, 2.185, 0.772], [-2.185, 2.185, 0.772], [-6.555, 6.555, 0.772], [-6.555, 10.925, 0.772], [-6.555, 4.37, 2.318], [2.185, 4.37, 2.318], [-2.185, 4.37, 2.318], [-6.555, 8.74, 2.318], [-10.925, 8.74, 2.318], [0.0, 4.37, 3.863], [-8.74, 8.74, 3.863], [-8.74, 13.11, 3.863], [-4.37, 4.37, 3.863], [-4.37, 8.74, 3.863], [0.0, 6.555, 5.408], [-8.74, 10.925, 5.408], [0.0, 2.185, 5.408], [-4.37, 6.555, 5.408], [-8.74, 6.555, 5.408], [2.188, 2.202, 6.96], [-6.556, 6.566, 6.959], [-6.56, 10.91, 6.957], [-2.187, 2.167, 6.961], [-2.186, 6.551, 6.952], [-6.551, 4.37, 8.488], [-2.181, 4.361, 8.49], [-10.927, 8.74, 8.48], [-6.565, 8.739, 8.527], [2.199, 4.369, 8.538], [-4.366, 4.365, 10.04], [-4.354, 8.761, 10.055], [-0.015, 4.339, 10.066], [-8.78, 8.717, 10.065], [-13.069, 8.766, 10.078], [-4.364, 6.556, 11.549], [-8.743, 10.922, 11.552], [-0.005, 6.546, 11.553], [-8.743, 6.547, 11.625], [0.01, 2.19, 11.653], [-6.589, 10.559, 13.228], [-2.182, 6.569, 13.241], [2.23, 2.498, 13.268], [-2.224, 2.101, 13.272], [-6.528, 6.6, 13.26], [-5.466, 8.752, 15.344], [1.087, 4.391, 15.392], [-8.451, 9.449, 15.391], [-9.062, 12.447, 15.387], [-4.62, 5.858, 15.426], [-4.092, 2.934, 15.516], [-2.546, 8.189, 15.663], [-1.79, 5.017, 15.701], [-1.019, 2.187, 15.882], [-10.602, 7.329, 15.894], [-11.275, 10.178, 15.951], [-7.74, 6.616, 15.878], [1.42, 6.153, 18.314], [-0.008, 1.041, 18.47], [-0.741, 3.991, 18.44], [2.175, 3.282, 18.306], [-8.064, 11.187, 18.257], [-5.079, 10.476, 18.43], [-6.499, 5.393, 18.426], [-10.206, 9.029, 18.528], [-7.223, 8.337, 18.278], [-4.345, 7.568, 18.188], [-1.453, 6.884, 18.369], [-3.62, 4.698, 18.323], [-4.102, 2.982, 21.031], [-1.191, 2.255, 21.105], [-1.922, 5.155, 21.245], [0.955, 4.383, 21.001], [-9.242, 12.412, 20.898], [-10.585, 7.316, 21.119], [-7.708, 6.555, 21.077], [-11.441, 10.168, 21.18], [-8.452, 9.493, 20.924], [-5.497, 8.759, 20.935], [-2.588, 8.05, 21.125], [-4.781, 5.872, 21.09]]}, "structure_relaxed_in_r2scan": {"lattice_angstrom": [[4.37, 4.37, 0.0], [-13.11, 8.74, 0.0], [-3.214, 2.887, 40.834]], "species": ["Cd", "Cd", "Cd", "Cd", "Cd", "Cd", "Cd", "Cd", "Cd", "Cd", "Cd", "Cd", "Cd", "Cd", "Cd", "Cd", "Cd", "Sb", "Sb", "Sb", "Sb", "Sb", "Al", "Al", "Al", "Al", "Al", "Sb", "Sb", "Sb", "Sb", "Sb", "Al", "Al", "Al", "Al", "Al", "Sb", "Sb", "Sb", "Sb", "Sb", "Al", "Al", "Al", "Al", "Al", "Sb", "Sb", "Sb", "Sb", "Sb", "Al", "Al", "Al", "Al", "Al", "Sb", "Sb", "Sb", "Sb", "Sb", "Al", "Al", "Al", "Al", "Al", "Sb", "Sb", "Sb", "Sb", "Sb", "Al", "Al", "Al", "Al", "Al", "Sb", "Sb", "Sb", "Sb", "Sb", "Al", "Al", "Al", "Al", "Al", "Sb", "Sb", "Sb", "Sb", "Sb", "Al", "Al", "Al", "Al", "Al", "Sb", "Sb", "Sb", "Sb", "Sb", "Cd", "Cd", "Cd", "Cd", "Cd", "Cd", "Cd", "Cd", "Cd", "Cd", "Cd", "Cd", "Cd", "Cd", "Cd", "Cd", "Cd", "Cd", "Cd", "Cd", "Cd", "Cd", "Cd", "Cd", "Cd", "Cd", "Cd", "Cd", "Cd", "Cd", "Cd", "Cd", "Cd", "Cd", "Cd", "Cd", "Cd", "Cd", "Cd", "Cd", "Cd"], "cartesian_positions_angstrom": [[-4.914, 8.326, -17.422], [-8.405, 11.904, -17.375], [-1.255, 4.806, -17.284], [-7.726, 9.065, -17.31], [-4.098, 5.509, -17.397], [-3.359, 2.532, -17.034], [1.872, 4.035, -17.13], [-9.922, 6.807, -16.94], [-0.422, 1.993, -16.946], [-10.702, 9.811, -16.988], [-1.966, 7.626, -16.967], [-6.965, 6.206, -16.872], [4.276, 4.382, -14.825], [-9.085, 8.71, -14.731], [-3.832, 8.804, -14.771], [-4.474, 4.344, -14.791], [0.17, 4.366, -14.735], [-8.766, 10.942, -13.164], [-4.35, 6.588, -13.208], [-0.014, 6.559, -13.108], [-8.748, 6.543, -13.094], [-0.007, 2.155, -13.11], [-6.585, 10.893, -11.602], [-6.521, 6.615, -11.626], [-2.217, 6.54, -11.605], [-10.918, 10.923, -11.593], [-2.196, 2.203, -11.586], [-6.548, 4.393, -10.093], [-10.925, 8.724, -10.061], [2.171, 4.374, -10.049], [-6.557, 8.746, -10.024], [-2.185, 4.377, -10.033], [-4.349, 8.754, -8.513], [-8.751, 8.732, -8.496], [4.367, 4.368, -8.512], [-4.384, 4.376, -8.51], [-0.001, 4.374, -8.49], [-0.0, 2.18, -6.955], [-8.74, 6.553, -6.949], [-8.742, 10.925, -6.958], [-0.002, 6.564, -6.953], [-4.369, 6.563, -6.962], [-6.555, 10.925, -5.408], [-2.185, 6.555, -5.408], [-6.555, 6.555, -5.408], [2.185, 2.185, -5.408], [-2.185, 2.185, -5.408], [-10.925, 8.74, -3.863], [-6.555, 4.37, -3.863], [-6.555, 8.74, -3.863], [2.185, 4.37, -3.863], [-2.185, 4.37, -3.863], [-4.37, 8.74, -2.318], [0.0, 4.37, -2.318], [-4.37, 4.37, -2.318], [-8.74, 8.74, -2.318], [-8.74, 13.11, -2.318], [-8.74, 6.555, -0.772], [0.0, 6.555, -0.772], [-4.37, 6.555, -0.772], [-8.74, 10.925, -0.772], [0.0, 2.185, -0.772], [-2.185, 6.555, 0.772], [2.185, 2.185, 0.772], [-2.185, 2.185, 0.772], [-6.555, 6.555, 0.772], [-6.555, 10.925, 0.772], [-6.555, 4.37, 2.318], [2.185, 4.37, 2.318], [-2.185, 4.37, 2.318], [-6.555, 8.74, 2.318], [-10.925, 8.74, 2.318], [0.0, 4.37, 3.863], [-8.74, 8.74, 3.863], [-8.74, 13.11, 3.863], [-4.37, 4.37, 3.863], [-4.37, 8.74, 3.863], [0.0, 6.555, 5.408], [-8.74, 10.925, 5.408], [0.0, 2.185, 5.408], [-4.37, 6.555, 5.408], [-8.74, 6.555, 5.408], [2.191, 2.203, 6.961], [-6.555, 6.563, 6.963], [-6.56, 10.909, 6.958], [-2.185, 2.17, 6.964], [-2.183, 6.552, 6.952], [-6.542, 4.365, 8.498], [-2.181, 4.366, 8.497], [-10.925, 8.74, 8.478], [-6.566, 8.738, 8.536], [2.204, 4.371, 8.547], [-4.358, 4.367, 10.052], [-4.347, 8.754, 10.055], [-0.013, 4.334, 10.068], [-8.784, 8.717, 10.068], [-13.054, 8.765, 10.083], [-4.363, 6.558, 11.58], [-8.737, 10.921, 11.576], [-0.007, 6.542, 11.568], [-8.741, 6.536, 11.626], [0.024, 2.194, 11.668], [-6.579, 10.472, 13.216], [-2.171, 6.614, 13.254], [2.243, 2.651, 13.247], [-2.226, 2.055, 13.251], [-6.535, 6.666, 13.251], [-5.485, 8.743, 15.405], [1.054, 4.407, 15.428], [-8.458, 9.474, 15.413], [-9.084, 12.448, 15.426], [-4.668, 5.866, 15.425], [-4.066, 2.958, 15.538], [-2.563, 8.132, 15.762], [-1.815, 5.053, 15.755], [-1.031, 2.222, 15.852], [-10.578, 7.332, 15.847], [-11.303, 10.156, 15.876], [-7.726, 6.583, 15.862], [1.44, 6.118, 18.266], [-0.005, 1.037, 18.413], [-0.734, 3.982, 18.456], [2.19, 3.247, 18.269], [-8.055, 11.204, 18.182], [-5.121, 10.496, 18.396], [-6.52, 5.419, 18.407], [-10.215, 9.05, 18.496], [-7.25, 8.344, 18.235], [-4.374, 7.566, 18.184], [-1.452, 6.872, 18.374], [-3.635, 4.677, 18.283], [-4.076, 2.985, 20.971], [-1.169, 2.239, 21.057], [-1.907, 5.148, 21.168], [1.005, 4.37, 20.958], [-9.191, 12.406, 20.851], [-10.614, 7.319, 21.086], [-7.737, 6.57, 21.04], [-11.414, 10.173, 21.143], [-8.463, 9.499, 20.885], [-5.516, 8.766, 20.875], [-2.605, 8.068, 21.045], [-4.794, 5.865, 21.028]]}}, {"contact_face": "(0001)", "contact_strains_percent": [2.1, -1.8], "area_angstrom2": 114.6, "formula": "Al42Cd84Sb48", "electron_barrier_eV": 1.2, "hole_barrier_eV": 0.37, "interface_energy_J_per_m2": 0.5, "k_mesh": [4, 2, 1], "largest_force_eV_per_angstrom": 0.045, "relaxation_settled": true, "thickest_mixed_layer_angstrom": 0.0, "contact_atoms": 84, "contact_atoms_over_3.6_angstrom_from_the_semiconductors": 69, "structure_from_the_learned_potential": {"lattice_angstrom": [[-8.74, 0.0, 0.0], [-4.37, -13.11, 0.0], [-1.467, -5.835, 40.548]], "species": ["Cd", "Cd", "Cd", "Cd", "Cd", "Cd", "Cd", "Cd", "Cd", "Cd", "Cd", "Cd", "Cd", "Cd", "Cd", "Cd", "Cd", "Cd", "Cd", "Cd", "Cd", "Cd", "Sb", "Sb", "Sb", "Sb", "Sb", "Sb", "Al", "Al", "Al", "Al", "Al", "Al", "Sb", "Sb", "Sb", "Sb", "Sb", "Sb", "Al", "Al", "Al", "Al", "Al", "Al", "Sb", "Sb", "Sb", "Sb", "Sb", "Sb", "Al", "Al", "Al", "Al", "Al", "Al", "Sb", "Sb", "Sb", "Sb", "Sb", "Sb", "Al", "Al", "Al", "Al", "Al", "Al", "Sb", "Sb", "Sb", "Sb", "Sb", "Sb", "Al", "Al", "Al", "Al", "Al", "Al", "Sb", "Sb", "Sb", "Sb", "Sb", "Sb", "Al", "Al", "Al", "Al", "Al", "Al", "Sb", "Sb", "Sb", "Sb", "Sb", "Sb", "Al", "Al", "Al", "Al", "Al", "Al", "Sb", "Sb", "Sb", "Sb", "Sb", "Sb", "Cd", "Cd", "Cd", "Cd", "Cd", "Cd", "Cd", "Cd", "Cd", "Cd", "Cd", "Cd", "Cd", "Cd", "Cd", "Cd", "Cd", "Cd", "Cd", "Cd", "Cd", "Cd", "Cd", "Cd", "Cd", "Cd", "Cd", "Cd", "Cd", "Cd", "Cd", "Cd", "Cd", "Cd", "Cd", "Cd", "Cd", "Cd", "Cd", "Cd", "Cd", "Cd", "Cd", "Cd", "Cd", "Cd", "Cd", "Cd", "Cd", "Cd", "Cd", "Cd", "Cd", "Cd", "Cd", "Cd", "Cd", "Cd", "Cd", "Cd", "Cd", "Cd"], "cartesian_positions_angstrom": [[-6.555, -3.107, -14.57], [-2.192, -5.586, -14.566], [-10.925, -10.918, -14.345], [-6.554, -8.294, -14.198], [-9.43, -3.038, -14.133], [-5.065, -5.647, -14.104], [-9.466, -8.277, -14.109], [-5.074, -10.904, -14.071], [-2.184, -0.391, -14.172], [-5.102, -0.422, -14.075], [-8.034, -10.904, -14.08], [-8.012, -0.418, -14.089], [-3.643, -8.274, -14.075], [-3.685, -3.041, -14.138], [-8.06, -5.645, -14.083], [-6.569, -2.118, -11.846], [-10.933, -6.62, -11.842], [-6.556, -6.601, -11.691], [-2.196, -2.133, -11.708], [-6.563, -10.922, -11.545], [-9.435, -10.932, -11.482], [-3.69, -10.927, -11.461], [-2.181, -4.418, -10.153], [-10.931, -13.081, -10.076], [-6.55, -4.312, -10.144], [-10.92, -8.771, -10.079], [-6.551, -8.694, -9.93], [-2.19, -0.044, -9.936], [-8.74, -4.368, -8.6], [-4.365, -4.367, -8.599], [-8.727, -0.024, -8.459], [-4.346, -8.714, -8.459], [-4.394, -0.025, -8.459], [-8.759, -8.714, -8.457], [-8.747, -6.51, -6.961], [-8.733, -2.226, -6.961], [-4.362, -6.51, -6.961], [-4.376, -2.226, -6.961], [-8.748, -10.925, -6.947], [-4.361, -10.924, -6.947], [-6.555, -10.925, -5.408], [-6.555, -6.555, -5.408], [-10.925, -10.925, -5.408], [-2.185, -6.555, -5.408], [-2.185, -2.185, -5.408], [-6.555, -2.185, -5.408], [-6.555, -8.74, -3.863], [-6.555, -4.37, -3.863], [-10.925, -8.74, -3.863], [-2.185, -4.37, -3.863], [-6.555, -13.11, -3.863], [-10.925, -13.11, -3.863], [0.0, 0.0, -2.318], [-4.37, -8.74, -2.318], [-4.37, 0.0, -2.318], [-8.74, -8.74, -2.318], [-8.74, -4.37, -2.318], [-4.37, -4.37, -2.318], [-4.37, -10.925, -0.772], [-4.37, -6.555, -0.772], [-8.74, -10.925, -0.772], [-8.74, -6.555, -0.772], [-8.74, -2.185, -0.772], [-4.37, -2.185, -0.772], [-6.555, -2.185, 0.772], [-10.925, -10.925, 0.772], [-2.185, -2.185, 0.772], [-6.555, -10.925, 0.772], [-6.555, -6.555, 0.772], [-10.925, -6.555, 0.772], [-10.925, -13.11, 2.318], [-10.925, -8.74, 2.318], [-6.555, -13.11, 2.318], [-6.555, -8.74, 2.318], [-6.555, -4.37, 2.318], [-2.185, -4.37, 2.318], [-4.37, -4.37, 3.863], [-4.37, 0.0, 3.863], [-8.74, -4.37, 3.863], [0.0, 0.0, 3.863], [-4.37, -8.74, 3.863], [-8.74, -8.74, 3.863], [-4.37, -2.185, 5.408], [-8.74, -10.925, 5.408], [-8.74, -2.185, 5.408], [-4.37, -10.925, 5.408], [-4.37, -6.555, 5.408], [-8.74, -6.555, 5.408], [-2.186, -6.555, 6.899], [-2.186, -2.081, 6.945], [-6.556, -6.556, 7.012], [-6.556, -2.285, 6.985], [-10.926, -11.028, 6.92], [-6.556, -10.838, 6.982], [-10.924, -8.792, 8.331], [-2.185, -4.333, 8.362], [-6.554, -0.091, 8.494], [-6.554, -13.007, 8.527], [-6.553, -8.695, 8.65], [-6.557, -4.426, 8.669], [-4.22, -8.778, 10.038], [-8.888, -8.773, 10.036], [-8.759, -13.092, 10.068], [-13.09, -13.092, 10.069], [-4.224, -4.371, 10.07], [-8.889, -4.374, 10.074], [-3.668, -6.588, 11.543], [-9.448, -6.591, 11.549], [-9.08, -2.167, 11.577], [-4.039, -2.167, 11.577], [-9.208, -10.926, 11.612], [-3.886, -10.929, 11.617], [-6.547, -11.071, 12.332], [-6.559, -2.262, 12.592], [-2.196, -2.079, 13.869], [-5.07, -7.171, 14.085], [-8.061, -7.17, 14.104], [-9.453, -9.893, 14.484], [-3.674, -9.892, 14.49], [-5.145, -12.542, 14.849], [-7.995, -12.554, 14.829], [-3.626, -4.619, 14.924], [-9.505, -4.616, 14.929], [-10.933, -7.314, 14.964], [-10.937, -12.487, 14.952], [-6.562, -4.703, 14.983], [-6.563, -9.543, 15.103], [-8.125, -2.006, 15.114], [-5.017, -2.016, 15.133], [-5.092, -10.712, 17.552], [-8.04, -10.714, 17.541], [-9.469, -8.095, 17.721], [-3.672, -8.084, 17.671], [-10.932, -10.685, 17.722], [-5.106, -5.494, 17.716], [-8.026, -5.503, 17.682], [-3.629, -2.83, 17.779], [-9.496, -2.835, 17.751], [-2.193, -0.214, 17.831], [-8.02, -0.213, 17.81], [-5.109, -0.217, 17.812], [-2.196, -5.465, 17.847], [-6.568, -8.083, 17.89], [-6.56, -2.872, 17.934], [-5.117, -12.515, 20.623], [-8.032, -12.52, 20.604], [-2.201, -2.036, 20.763], [-10.942, -12.515, 20.667], [-5.102, -2.03, 20.723], [-3.655, -4.651, 20.661], [-8.034, -2.027, 20.637], [-6.558, -4.661, 20.663], [-5.1, -7.273, 20.659], [-9.475, -4.642, 20.618], [-8.029, -7.276, 20.637], [-6.578, -9.915, 20.565], [-10.941, -7.274, 20.676], [-9.481, -9.894, 20.605], [-3.662, -9.886, 20.507], [-5.105, -10.682, 23.35], [-8.008, -10.723, 23.456], [-2.194, -0.191, 23.569], [-10.911, -10.678, 23.408], [-5.116, -0.193, 23.549], [-3.669, -2.83, 23.65], [-8.029, -0.238, 23.455], [-6.569, -2.833, 23.527], [-5.124, -5.442, 23.596], [-9.504, -2.83, 23.577], [-8.034, -5.462, 23.428], [-6.546, -8.056, 23.459], [-2.206, -5.436, 23.551], [-9.502, -8.047, 23.475], [-3.655, -8.064, 23.544]]}, "structure_relaxed_in_r2scan": {"lattice_angstrom": [[-8.74, 0.0, 0.0], [-4.37, -13.11, 0.0], [-1.513, -5.822, 40.438]], "species": ["Cd", "Cd", "Cd", "Cd", "Cd", "Cd", "Cd", "Cd", "Cd", "Cd", "Cd", "Cd", "Cd", "Cd", "Cd", "Cd", "Cd", "Cd", "Cd", "Cd", "Cd", "Cd", "Sb", "Sb", "Sb", "Sb", "Sb", "Sb", "Al", "Al", "Al", "Al", "Al", "Al", "Sb", "Sb", "Sb", "Sb", "Sb", "Sb", "Al", "Al", "Al", "Al", "Al", "Al", "Sb", "Sb", "Sb", "Sb", "Sb", "Sb", "Al", "Al", "Al", "Al", "Al", "Al", "Sb", "Sb", "Sb", "Sb", "Sb", "Sb", "Al", "Al", "Al", "Al", "Al", "Al", "Sb", "Sb", "Sb", "Sb", "Sb", "Sb", "Al", "Al", "Al", "Al", "Al", "Al", "Sb", "Sb", "Sb", "Sb", "Sb", "Sb", "Al", "Al", "Al", "Al", "Al", "Al", "Sb", "Sb", "Sb", "Sb", "Sb", "Sb", "Al", "Al", "Al", "Al", "Al", "Al", "Sb", "Sb", "Sb", "Sb", "Sb", "Sb", "Cd", "Cd", "Cd", "Cd", "Cd", "Cd", "Cd", "Cd", "Cd", "Cd", "Cd", "Cd", "Cd", "Cd", "Cd", "Cd", "Cd", "Cd", "Cd", "Cd", "Cd", "Cd", "Cd", "Cd", "Cd", "Cd", "Cd", "Cd", "Cd", "Cd", "Cd", "Cd", "Cd", "Cd", "Cd", "Cd", "Cd", "Cd", "Cd", "Cd", "Cd", "Cd", "Cd", "Cd", "Cd", "Cd", "Cd", "Cd", "Cd", "Cd", "Cd", "Cd", "Cd", "Cd", "Cd", "Cd", "Cd", "Cd", "Cd", "Cd", "Cd", "Cd"], "cartesian_positions_angstrom": [[-6.548, -3.108, -14.541], [-2.186, -5.563, -14.531], [-10.927, -10.908, -14.354], [-6.558, -8.283, -14.177], [-9.418, -3.03, -14.145], [-5.052, -5.628, -14.071], [-9.47, -8.252, -14.161], [-5.059, -10.882, -14.034], [-2.184, -0.356, -14.107], [-5.101, -0.41, -14.114], [-8.055, -10.878, -14.037], [-8.009, -0.41, -14.12], [-3.64, -8.264, -14.106], [-3.681, -3.027, -14.159], [-8.049, -5.636, -14.096], [-6.539, -2.114, -11.852], [-10.952, -6.638, -11.855], [-6.531, -6.578, -11.708], [-2.177, -2.184, -11.738], [-6.564, -10.942, -11.528], [-9.402, -10.929, -11.403], [-3.725, -10.92, -11.392], [-2.185, -4.438, -10.148], [-10.932, -13.087, -10.094], [-6.555, -4.308, -10.142], [-10.925, -8.767, -10.089], [-6.553, -8.679, -9.958], [-2.193, -0.093, -9.96], [-8.741, -4.372, -8.59], [-4.368, -4.37, -8.588], [-8.73, -0.035, -8.471], [-4.353, -8.718, -8.468], [-4.394, -0.035, -8.471], [-8.755, -8.719, -8.47], [-8.747, -6.519, -6.961], [-8.734, -2.23, -6.957], [-4.364, -6.519, -6.96], [-4.377, -2.228, -6.956], [-8.748, -10.931, -6.957], [-4.364, -10.931, -6.956], [-6.555, -10.925, -5.408], [-6.555, -6.555, -5.408], [-10.925, -10.925, -5.408], [-2.185, -6.555, -5.408], [-2.185, -2.185, -5.408], [-6.555, -2.185, -5.408], [-6.555, -8.74, -3.863], [-6.555, -4.37, -3.863], [-10.925, -8.74, -3.863], [-2.185, -4.37, -3.863], [-6.555, -13.11, -3.863], [-10.925, -13.11, -3.863], [0.0, 0.0, -2.318], [-4.37, -8.74, -2.318], [-4.37, 0.0, -2.318], [-8.74, -8.74, -2.318], [-8.74, -4.37, -2.318], [-4.37, -4.37, -2.318], [-4.37, -10.925, -0.772], [-4.37, -6.555, -0.772], [-8.74, -10.925, -0.772], [-8.74, -6.555, -0.772], [-8.74, -2.185, -0.772], [-4.37, -2.185, -0.772], [-6.555, -2.185, 0.772], [-10.925, -10.925, 0.772], [-2.185, -2.185, 0.772], [-6.555, -10.925, 0.772], [-6.555, -6.555, 0.772], [-10.925, -6.555, 0.772], [-10.925, -13.11, 2.318], [-10.925, -8.74, 2.318], [-6.555, -13.11, 2.318], [-6.555, -8.74, 2.318], [-6.555, -4.37, 2.318], [-2.185, -4.37, 2.318], [-4.37, -4.37, 3.863], [-4.37, 0.0, 3.863], [-8.74, -4.37, 3.863], [0.0, 0.0, 3.863], [-4.37, -8.74, 3.863], [-8.74, -8.74, 3.863], [-4.37, -2.185, 5.408], [-8.74, -10.925, 5.408], [-8.74, -2.185, 5.408], [-4.37, -10.925, 5.408], [-4.37, -6.555, 5.408], [-8.74, -6.555, 5.408], [-2.185, -6.556, 6.91], [-2.185, -2.094, 6.947], [-6.555, -6.554, 7.008], [-6.554, -2.264, 6.993], [-10.925, -11.012, 6.926], [-6.556, -10.853, 6.986], [-10.925, -8.786, 8.356], [-2.186, -4.334, 8.38], [-6.551, -0.071, 8.508], [-6.555, -13.022, 8.532], [-6.554, -8.698, 8.632], [-6.554, -4.42, 8.653], [-4.235, -8.776, 10.049], [-8.872, -8.779, 10.047], [-8.755, -13.085, 10.094], [-13.091, -13.081, 10.087], [-4.233, -4.378, 10.077], [-8.876, -4.372, 10.071], [-3.657, -6.584, 11.564], [-9.448, -6.585, 11.55], [-9.094, -2.166, 11.594], [-4.025, -2.174, 11.609], [-9.243, -10.921, 11.659], [-3.859, -10.916, 11.652], [-6.549, -11.011, 12.195], [-6.566, -2.272, 12.54], [-2.182, -2.066, 13.926], [-5.069, -7.172, 14.151], [-8.066, -7.181, 14.129], [-9.467, -9.88, 14.53], [-3.672, -9.892, 14.532], [-5.139, -12.527, 14.821], [-7.992, -12.525, 14.8], [-3.626, -4.619, 14.958], [-9.505, -4.609, 14.971], [-10.933, -7.32, 15.014], [-10.939, -12.48, 14.96], [-6.564, -4.678, 14.894], [-6.563, -9.62, 14.995], [-8.105, -2.007, 15.078], [-5.02, -2.003, 15.058], [-5.089, -10.705, 17.521], [-8.037, -10.712, 17.515], [-9.464, -8.091, 17.779], [-3.67, -8.09, 17.702], [-10.932, -10.704, 17.767], [-5.116, -5.497, 17.716], [-8.019, -5.512, 17.688], [-3.634, -2.828, 17.765], [-9.487, -2.822, 17.784], [-2.195, -0.201, 17.891], [-8.02, -0.21, 17.85], [-5.103, -0.209, 17.831], [-2.196, -5.476, 17.856], [-6.568, -8.097, 17.944], [-6.552, -2.875, 17.976], [-5.103, -12.538, 20.616], [-8.018, -12.535, 20.641], [-2.194, -2.056, 20.73], [-10.929, -12.538, 20.689], [-5.091, -2.05, 20.721], [-3.664, -4.68, 20.642], [-8.028, -2.046, 20.611], [-6.563, -4.678, 20.682], [-5.1, -7.298, 20.659], [-9.478, -4.669, 20.582], [-8.035, -7.297, 20.663], [-6.573, -9.931, 20.566], [-10.949, -7.295, 20.686], [-9.475, -9.917, 20.543], [-3.665, -9.914, 20.476], [-5.138, -10.686, 23.292], [-8.039, -10.718, 23.414], [-2.203, -0.187, 23.57], [-10.942, -10.679, 23.337], [-5.12, -0.192, 23.502], [-3.67, -2.832, 23.59], [-8.039, -0.218, 23.415], [-6.563, -2.831, 23.482], [-5.118, -5.438, 23.564], [-9.51, -2.826, 23.502], [-8.042, -5.463, 23.376], [-6.553, -8.056, 23.422], [-2.213, -5.429, 23.535], [-9.519, -8.058, 23.418], [-3.672, -8.067, 23.534]]}}, {"contact_face": "(10-10)", "contact_strains_percent": [7.0, 4.2], "area_angstrom2": 38.2, "formula": "Al16Cd20Sb18", "electron_barrier_eV": 1.3, "hole_barrier_eV": 0.27, "interface_energy_J_per_m2": 0.49, "k_mesh": [4, 4, 1], "largest_force_eV_per_angstrom": 0.109, "relaxation_settled": true, "thickest_mixed_layer_angstrom": 0.0, "contact_atoms": 20, "contact_atoms_over_3.6_angstrom_from_the_semiconductors": 16, "structure_from_the_learned_potential": {"lattice_angstrom": [[4.37, 4.37, 0.0], [-4.37, 4.37, 0.0], [-0.214, -0.21, 39.466]], "species": ["Cd", "Cd", "Cd", "Cd", "Sb", "Sb", "Al", "Al", "Sb", "Sb", "Al", "Al", "Sb", "Sb", "Al", "Al", "Sb", "Sb", "Al", "Al", "Sb", "Sb", "Al", "Al", "Sb", "Sb", "Al", "Al", "Sb", "Sb", "Al", "Al", "Sb", "Sb", "Al", "Al", "Sb", "Sb", "Cd", "Cd", "Cd", "Cd", "Cd", "Cd", "Cd", "Cd", "Cd", "Cd", "Cd", "Cd", "Cd", "Cd", "Cd", "Cd"], "cartesian_positions_angstrom": [[-2.329, 4.99, -16.868], [-0.676, 2.308, -16.798], [-0.059, 4.382, -14.851], [4.31, 4.377, -14.848], [0.007, 2.193, -13.125], [0.019, 6.561, -13.134], [-2.171, 6.561, -11.614], [-2.176, 2.189, -11.606], [2.186, 4.373, -10.051], [-2.187, 4.376, -10.051], [-0.003, 4.372, -8.505], [4.368, 4.37, -8.502], [0.0, 2.186, -6.955], [0.002, 6.556, -6.955], [-2.185, 2.185, -5.408], [2.185, 2.185, -5.408], [-2.185, 4.37, -3.863], [2.185, 4.37, -3.863], [0.0, 0.0, -2.318], [0.0, 4.37, -2.318], [0.0, 2.185, -0.772], [0.0, 6.555, -0.772], [2.185, 6.555, 0.772], [2.185, 2.185, 0.772], [-2.185, 4.37, 2.318], [2.185, 4.37, 2.318], [0.0, 0.0, 3.863], [0.0, 4.37, 3.863], [0.0, 2.185, 5.408], [0.0, 6.555, 5.408], [-2.186, 2.185, 6.958], [2.184, 2.187, 6.958], [-2.184, 4.371, 8.505], [2.191, 4.37, 8.506], [0.003, 4.359, 10.059], [0.001, 8.732, 10.068], [0.002, 6.541, 11.586], [0.003, 2.179, 11.588], [-2.181, 6.604, 13.305], [2.174, 6.584, 13.304], [-0.126, 2.788, 15.263], [-2.784, 4.475, 15.307], [0.061, 6.028, 15.356], [2.693, 4.307, 15.298], [-0.991, 4.432, 17.748], [1.295, 2.28, 17.725], [0.007, 7.833, 17.754], [2.26, 5.727, 17.784], [-1.456, 6.348, 20.158], [0.649, 4.095, 20.13], [4.097, 5.11, 20.176], [1.9, 7.352, 20.172], [2.022, 3.613, 22.638], [0.302, 6.257, 22.569]]}, "structure_relaxed_in_r2scan": {"lattice_angstrom": [[4.37, 4.37, 0.0], [-4.37, 4.37, 0.0], [-0.209, -0.165, 39.503]], "species": ["Cd", "Cd", "Cd", "Cd", "Sb", "Sb", "Al", "Al", "Sb", "Sb", "Al", "Al", "Sb", "Sb", "Al", "Al", "Sb", "Sb", "Al", "Al", "Sb", "Sb", "Al", "Al", "Sb", "Sb", "Al", "Al", "Sb", "Sb", "Al", "Al", "Sb", "Sb", "Al", "Al", "Sb", "Sb", "Cd", "Cd", "Cd", "Cd", "Cd", "Cd", "Cd", "Cd", "Cd", "Cd", "Cd", "Cd", "Cd", "Cd", "Cd", "Cd"], "cartesian_positions_angstrom": [[-2.311, 4.949, -16.87], [-0.678, 2.267, -16.797], [-0.045, 4.376, -14.838], [4.328, 4.393, -14.819], [-0.003, 2.201, -13.072], [0.006, 6.561, -13.1], [-2.177, 6.573, -11.583], [-2.19, 2.2, -11.574], [2.187, 4.382, -10.029], [-2.187, 4.388, -10.031], [-0.0, 4.376, -8.498], [4.37, 4.38, -8.494], [-0.0, 2.193, -6.949], [0.001, 6.561, -6.952], [-2.185, 2.185, -5.408], [2.185, 2.185, -5.408], [-2.185, 4.37, -3.863], [2.185, 4.37, -3.863], [0.0, 0.0, -2.318], [0.0, 4.37, -2.318], [0.0, 2.185, -0.772], [0.0, 6.555, -0.772], [2.185, 6.555, 0.772], [2.185, 2.185, 0.772], [-2.185, 4.37, 2.318], [2.185, 4.37, 2.318], [0.0, 0.0, 3.863], [0.0, 4.37, 3.863], [0.0, 2.185, 5.408], [0.0, 6.555, 5.408], [-2.185, 2.185, 6.95], [2.183, 2.185, 6.948], [-2.197, 4.372, 8.483], [2.178, 4.368, 8.481], [-0.012, 4.373, 10.026], [-0.015, 8.734, 10.034], [-0.006, 6.55, 11.546], [-0.016, 2.186, 11.528], [-2.207, 6.583, 13.264], [2.169, 6.58, 13.283], [-0.116, 2.812, 15.246], [-2.771, 4.474, 15.299], [0.053, 6.029, 15.36], [2.736, 4.317, 15.247], [-1.013, 4.46, 17.774], [1.211, 2.264, 17.786], [0.012, 7.756, 17.774], [2.296, 5.704, 17.813], [-1.374, 6.353, 20.157], [0.674, 4.084, 20.116], [4.161, 5.232, 20.128], [1.864, 7.36, 20.162], [2.014, 3.589, 22.708], [0.322, 6.282, 22.579]]}}, {"contact_face": "(0001)", "contact_strains_percent": [6.3, -5.7], "area_angstrom2": 114.6, "formula": "Al48Cd83Sb54", "electron_barrier_eV": 1.2, "hole_barrier_eV": 0.37, "interface_energy_J_per_m2": 0.52, "rough_electron_barriers_at_the_semiconductors_upper_and_lower_faces_from_the_field_in_its_middle_eV": [1.11, 1.29], "k_mesh": [4, 2, 1], "largest_force_eV_per_angstrom": 0.048, "relaxation_settled": true, "thickest_mixed_layer_angstrom": 0.0, "contact_atoms": 83, "contact_atoms_over_3.6_angstrom_from_the_semiconductors": 66, "structure_from_the_learned_potential": {"lattice_angstrom": [[8.74, 0.0, 0.0], [0.0, 13.11, 0.0], [-1.43, 5.07, 43.449]], "species": ["Cd", "Cd", "Cd", "Cd", "Cd", "Cd", "Cd", "Cd", "Cd", "Cd", "Cd", "Cd", "Cd", "Cd", "Cd", "Cd", "Cd", "Cd", "Cd", "Cd", "Cd", "Cd", "Cd", "Cd", "Cd", "Cd", "Cd", "Cd", "Cd", "Cd", "Cd", "Sb", "Sb", "Sb", "Sb", "Sb", "Sb", "Al", "Al", "Al", "Al", "Al", "Al", "Sb", "Sb", "Sb", "Sb", "Sb", "Sb", "Al", "Al", "Al", "Al", "Al", "Al", "Sb", "Sb", "Sb", "Sb", "Sb", "Sb", "Al", "Al", "Al", "Al", "Al", "Al", "Sb", "Sb", "Sb", "Sb", "Sb", "Sb", "Al", "Al", "Al", "Al", "Al", "Al", "Sb", "Sb", "Sb", "Sb", "Sb", "Sb", "Al", "Al", "Al", "Al", "Al", "Al", "Sb", "Sb", "Sb", "Sb", "Sb", "Sb", "Al", "Al", "Al", "Al", "Al", "Al", "Sb", "Sb", "Sb", "Sb", "Sb", "Sb", "Al", "Al", "Al", "Al", "Al", "Al", "Sb", "Sb", "Sb", "Sb", "Sb", "Sb", "Al", "Al", "Al", "Al", "Al", "Al", "Sb", "Sb", "Sb", "Sb", "Sb", "Sb", "Cd", "Cd", "Cd", "Cd", "Cd", "Cd", "Cd", "Cd", "Cd", "Cd", "Cd", "Cd", "Cd", "Cd", "Cd", "Cd", "Cd", "Cd", "Cd", "Cd", "Cd", "Cd", "Cd", "Cd", "Cd", "Cd", "Cd", "Cd", "Cd", "Cd", "Cd", "Cd", "Cd", "Cd", "Cd", "Cd", "Cd", "Cd", "Cd", "Cd", "Cd", "Cd", "Cd", "Cd", "Cd", "Cd", "Cd", "Cd", "Cd", "Cd", "Cd", "Cd"], "cartesian_positions_angstrom": [[2.6, 4.473, -19.693], [6.522, 1.447, -19.394], [1.434, 7.162, -19.513], [5.681, 10.699, -19.232], [1.399, 1.748, -19.524], [2.68, 10.071, -19.291], [8.436, 9.535, -19.248], [3.837, -0.026, -19.336], [-0.118, 12.434, -19.163], [4.344, 7.401, -18.967], [5.462, 4.348, -19.317], [8.359, 4.115, -19.343], [7.227, 6.841, -19.145], [4.0, 2.5, -17.413], [6.44, 12.717, -16.993], [6.666, 9.305, -16.814], [3.174, 5.518, -16.869], [2.375, 8.42, -16.74], [2.074, 0.324, -16.91], [3.921, 10.959, -16.716], [0.614, 10.924, -16.648], [0.308, 6.316, -16.742], [6.874, 2.638, -16.668], [1.152, 3.205, -16.787], [6.066, 6.409, -16.402], [8.527, 0.136, -14.969], [4.89, 4.236, -14.882], [8.76, 8.751, -14.783], [4.398, 0.034, -14.872], [4.614, 8.716, -14.784], [8.128, 4.392, -14.737], [8.743, 11.036, -13.166], [4.407, 6.472, -13.168], [4.377, 2.171, -13.132], [4.39, 10.934, -13.117], [8.693, 2.191, -13.115], [8.717, 6.563, -13.099], [2.183, 10.945, -11.636], [2.171, 2.212, -11.634], [2.207, 6.521, -11.641], [6.575, 10.945, -11.613], [6.535, 6.572, -11.571], [6.532, 2.149, -11.566], [2.179, 8.734, -10.098], [2.19, 13.128, -10.068], [2.189, 4.37, -10.046], [6.555, 4.365, -10.043], [6.552, 8.762, -10.042], [6.558, 13.095, -10.01], [0.008, 8.738, -8.514], [4.351, 8.751, -8.516], [0.017, -0.002, -8.496], [4.358, 13.109, -8.494], [-0.004, 4.37, -8.502], [4.375, 4.372, -8.497], [4.369, 2.187, -6.951], [4.368, 6.566, -6.96], [4.363, 10.923, -6.95], [0.005, 2.184, -6.952], [0.003, 6.557, -6.957], [0.009, 10.919, -6.954], [6.555, 10.925, -5.408], [6.555, 2.185, -5.408], [6.555, 6.555, -5.408], [2.185, 10.925, -5.408], [2.185, 2.185, -5.408], [2.185, 6.555, -5.408], [6.555, 0.0, -3.863], [6.555, 4.37, -3.863], [6.555, 8.74, -3.863], [2.185, 0.0, -3.863], [2.185, 4.37, -3.863], [2.185, 8.74, -3.863], [0.0, 8.74, -2.318], [0.0, 13.11, -2.318], [0.0, 4.37, -2.318], [4.37, 8.74, -2.318], [4.37, 13.11, -2.318], [4.37, 4.37, -2.318], [0.0, 10.925, -0.772], [0.0, 2.185, -0.772], [0.0, 6.555, -0.772], [4.37, 10.925, -0.772], [4.37, 2.185, -0.772], [4.37, 6.555, -0.772], [2.185, 6.555, 0.772], [2.185, 10.925, 0.772], [2.185, 2.185, 0.772], [6.555, 6.555, 0.772], [6.555, 10.925, 0.772], [6.555, 2.185, 0.772], [2.185, 8.74, 2.318], [2.185, 0.0, 2.318], [2.185, 4.37, 2.318], [6.555, 8.74, 2.318], [6.555, 0.0, 2.318], [6.555, 4.37, 2.318], [4.37, 4.37, 3.863], [4.37, 8.74, 3.863], [4.37, 13.11, 3.863], [0.0, 4.37, 3.863], [0.0, 8.74, 3.863], [0.0, 13.11, 3.863], [4.37, 6.555, 5.408], [4.37, 10.925, 5.408], [4.37, 2.185, 5.408], [0.0, 6.555, 5.408], [0.0, 10.925, 5.408], [0.0, 2.185, 5.408], [6.558, 2.181, 6.946], [6.56, 6.57, 6.957], [6.558, 10.915, 6.955], [2.18, 2.182, 6.953], [2.178, 6.556, 6.958], [2.18, 10.928, 6.954], [6.567, -0.002, 8.49], [2.131, 4.364, 8.504], [2.172, 0.002, 8.51], [2.176, 8.745, 8.509], [6.598, 4.368, 8.485], [6.592, 8.744, 8.533], [4.372, 4.378, 9.937], [4.379, 13.046, 10.017], [4.372, 8.763, 10.028], [8.727, 0.013, 10.071], [0.029, 8.727, 10.124], [-0.02, 4.369, 10.138], [4.348, 2.201, 11.497], [4.386, 6.531, 11.501], [0.018, 10.948, 11.612], [4.392, 10.914, 11.614], [8.693, 2.158, 11.65], [0.01, 6.552, 11.674], [2.175, 1.77, 13.234], [6.476, 1.75, 13.274], [6.52, 6.64, 13.287], [6.579, 11.095, 13.302], [2.202, 11.209, 13.28], [2.256, 6.465, 13.279], [4.406, 4.114, 13.828], [4.327, 13.058, 14.727], [4.529, 8.389, 14.822], [8.788, 10.686, 15.422], [0.492, 5.483, 15.644], [7.192, 0.068, 15.632], [8.261, 2.78, 15.531], [1.406, 0.234, 15.607], [1.616, 8.226, 15.609], [7.408, 8.032, 15.726], [6.348, 5.162, 15.833], [2.392, 3.061, 15.938], [5.259, 2.357, 16.227], [3.436, 5.845, 15.974], [5.875, 10.611, 16.118], [2.998, 10.762, 16.059], [7.268, 11.638, 18.544], [8.458, 1.136, 18.376], [6.716, 3.684, 18.598], [7.858, 6.332, 18.502], [0.338, 8.985, 18.465], [1.418, 11.659, 18.484], [2.71, 1.095, 18.281], [0.855, 3.71, 18.749], [2.006, 6.351, 18.576], [3.263, 8.917, 18.444], [4.341, 11.622, 18.648], [5.53, 1.047, 18.956], [3.779, 3.728, 18.769], [4.959, 6.343, 18.452], [6.166, 8.916, 18.574], [6.024, 10.739, 21.342], [7.256, 0.228, 21.329], [5.583, 2.854, 21.479], [6.766, 5.482, 21.404], [7.903, 8.134, 21.238], [8.943, 10.807, 21.178], [1.496, 0.269, 21.193], [8.477, 2.837, 21.668], [0.925, 5.448, 21.359], [2.101, 8.067, 21.292], [3.128, 10.771, 21.352], [4.342, 0.261, 22.009], [2.656, 2.841, 21.529], [3.85, 5.468, 21.445], [4.995, 8.079, 21.35]]}, "structure_relaxed_in_r2scan": {"lattice_angstrom": [[8.74, 0.0, 0.0], [0.0, 13.11, 0.0], [-1.568, 4.884, 43.445]], "species": ["Cd", "Cd", "Cd", "Cd", "Cd", "Cd", "Cd", "Cd", "Cd", "Cd", "Cd", "Cd", "Cd", "Cd", "Cd", "Cd", "Cd", "Cd", "Cd", "Cd", "Cd", "Cd", "Cd", "Cd", "Cd", "Cd", "Cd", "Cd", "Cd", "Cd", "Cd", "Sb", "Sb", "Sb", "Sb", "Sb", "Sb", "Al", "Al", "Al", "Al", "Al", "Al", "Sb", "Sb", "Sb", "Sb", "Sb", "Sb", "Al", "Al", "Al", "Al", "Al", "Al", "Sb", "Sb", "Sb", "Sb", "Sb", "Sb", "Al", "Al", "Al", "Al", "Al", "Al", "Sb", "Sb", "Sb", "Sb", "Sb", "Sb", "Al", "Al", "Al", "Al", "Al", "Al", "Sb", "Sb", "Sb", "Sb", "Sb", "Sb", "Al", "Al", "Al", "Al", "Al", "Al", "Sb", "Sb", "Sb", "Sb", "Sb", "Sb", "Al", "Al", "Al", "Al", "Al", "Al", "Sb", "Sb", "Sb", "Sb", "Sb", "Sb", "Al", "Al", "Al", "Al", "Al", "Al", "Sb", "Sb", "Sb", "Sb", "Sb", "Sb", "Al", "Al", "Al", "Al", "Al", "Al", "Sb", "Sb", "Sb", "Sb", "Sb", "Sb", "Cd", "Cd", "Cd", "Cd", "Cd", "Cd", "Cd", "Cd", "Cd", "Cd", "Cd", "Cd", "Cd", "Cd", "Cd", "Cd", "Cd", "Cd", "Cd", "Cd", "Cd", "Cd", "Cd", "Cd", "Cd", "Cd", "Cd", "Cd", "Cd", "Cd", "Cd", "Cd", "Cd", "Cd", "Cd", "Cd", "Cd", "Cd", "Cd", "Cd", "Cd", "Cd", "Cd", "Cd", "Cd", "Cd", "Cd", "Cd", "Cd", "Cd", "Cd", "Cd"], "cartesian_positions_angstrom": [[2.597, 4.501, -19.777], [6.601, 1.49, -19.341], [1.32, 7.098, -19.492], [5.73, 10.889, -19.16], [1.401, 1.777, -19.436], [2.663, 9.99, -19.327], [8.401, 9.523, -19.306], [3.818, 0.026, -19.345], [-0.113, 12.42, -19.213], [4.262, 7.302, -18.917], [5.451, 4.319, -19.486], [8.361, 4.098, -19.277], [7.15, 6.788, -19.047], [3.976, 2.6, -17.538], [6.447, 12.742, -16.898], [6.667, 9.407, -16.72], [3.12, 5.484, -16.838], [2.357, 8.41, -16.774], [2.136, 0.37, -16.81], [3.901, 10.974, -16.7], [0.632, 10.938, -16.68], [0.276, 6.283, -16.641], [6.814, 2.535, -16.51], [1.124, 3.172, -16.62], [6.015, 6.516, -16.275], [8.594, 0.11, -14.942], [4.852, 4.186, -14.937], [8.847, 8.773, -14.785], [4.332, 0.013, -14.819], [4.535, 8.735, -14.772], [8.028, 4.412, -14.69], [8.763, 11.032, -13.157], [4.417, 6.436, -13.215], [4.379, 2.168, -13.128], [4.382, 10.923, -13.097], [8.71, 2.206, -13.13], [8.732, 6.579, -13.112], [2.185, 10.93, -11.611], [2.181, 2.208, -11.626], [2.219, 6.513, -11.646], [6.586, 10.924, -11.619], [6.54, 6.57, -11.589], [6.544, 2.142, -11.58], [2.191, 8.717, -10.093], [2.19, 13.124, -10.066], [2.196, 4.368, -10.048], [6.563, 4.362, -10.058], [6.554, 8.75, -10.048], [6.565, 13.084, -10.028], [0.012, 8.725, -8.521], [4.361, 8.746, -8.515], [0.016, -0.004, -8.502], [4.367, 13.11, -8.506], [0.0, 4.37, -8.508], [4.385, 4.37, -8.504], [4.372, 2.184, -6.955], [4.37, 6.56, -6.96], [4.365, 10.925, -6.955], [0.003, 2.184, -6.955], [0.002, 6.552, -6.955], [0.007, 10.914, -6.961], [6.555, 10.925, -5.408], [6.555, 2.185, -5.408], [6.555, 6.555, -5.408], [2.185, 10.925, -5.408], [2.185, 2.185, -5.408], [2.185, 6.555, -5.408], [6.555, 0.0, -3.863], [6.555, 4.37, -3.863], [6.555, 8.74, -3.863], [2.185, 0.0, -3.863], [2.185, 4.37, -3.863], [2.185, 8.74, -3.863], [0.0, 8.74, -2.318], [0.0, 13.11, -2.318], [0.0, 4.37, -2.318], [4.37, 8.74, -2.318], [4.37, 13.11, -2.318], [4.37, 4.37, -2.318], [0.0, 10.925, -0.772], [0.0, 2.185, -0.772], [0.0, 6.555, -0.772], [4.37, 10.925, -0.772], [4.37, 2.185, -0.772], [4.37, 6.555, -0.772], [2.185, 6.555, 0.772], [2.185, 10.925, 0.772], [2.185, 2.185, 0.772], [6.555, 6.555, 0.772], [6.555, 10.925, 0.772], [6.555, 2.185, 0.772], [2.185, 8.74, 2.318], [2.185, 0.0, 2.318], [2.185, 4.37, 2.318], [6.555, 8.74, 2.318], [6.555, 0.0, 2.318], [6.555, 4.37, 2.318], [4.37, 4.37, 3.863], [4.37, 8.74, 3.863], [4.37, 13.11, 3.863], [0.0, 4.37, 3.863], [0.0, 8.74, 3.863], [0.0, 13.11, 3.863], [4.37, 6.555, 5.408], [4.37, 10.925, 5.408], [4.37, 2.185, 5.408], [0.0, 6.555, 5.408], [0.0, 10.925, 5.408], [0.0, 2.185, 5.408], [6.558, 2.184, 6.952], [6.561, 6.57, 6.959], [6.559, 10.914, 6.963], [2.18, 2.181, 6.957], [2.179, 6.555, 6.957], [2.179, 10.931, 6.961], [6.56, -0.001, 8.498], [2.134, 4.367, 8.507], [2.158, 0.004, 8.52], [2.171, 8.741, 8.51], [6.597, 4.376, 8.494], [6.587, 8.739, 8.544], [4.372, 4.374, 9.95], [4.37, 13.022, 10.022], [4.362, 8.742, 10.036], [8.712, 0.01, 10.096], [0.031, 8.707, 10.13], [-0.014, 4.378, 10.138], [4.336, 2.2, 11.498], [4.364, 6.514, 11.55], [0.021, 10.931, 11.634], [4.35, 10.887, 11.634], [8.702, 2.175, 11.675], [0.009, 6.546, 11.702], [2.199, 1.7, 13.246], [6.452, 1.692, 13.257], [6.515, 6.667, 13.313], [6.546, 11.314, 13.25], [2.192, 11.585, 13.229], [2.232, 6.548, 13.34], [4.399, 4.124, 13.818], [4.35, 13.092, 14.68], [4.492, 8.483, 14.615], [8.8, 10.622, 15.144], [0.537, 5.489, 15.75], [7.204, 0.052, 15.635], [8.327, 2.8, 15.264], [1.389, 0.204, 15.628], [1.641, 8.238, 15.662], [7.422, 8.028, 15.716], [6.377, 5.156, 15.838], [2.415, 3.078, 15.935], [5.306, 2.394, 16.221], [3.525, 5.89, 16.015], [5.871, 10.571, 16.092], [2.996, 10.779, 16.024], [7.291, 11.65, 18.475], [8.444, 1.172, 18.249], [6.764, 3.685, 18.512], [7.911, 6.339, 18.492], [0.392, 9.008, 18.572], [1.44, 11.681, 18.42], [2.73, 1.103, 18.199], [0.891, 3.687, 18.805], [2.056, 6.331, 18.583], [3.311, 8.908, 18.369], [4.376, 11.582, 18.639], [5.531, 1.049, 18.902], [3.806, 3.686, 18.834], [5.011, 6.3, 18.548], [6.211, 8.896, 18.507], [6.003, 10.708, 21.276], [7.204, 0.193, 21.232], [5.506, 2.791, 21.408], [6.74, 5.42, 21.367], [7.936, 8.07, 21.275], [8.929, 10.822, 21.143], [1.504, 0.292, 21.002], [8.412, 2.804, 21.66], [0.893, 5.46, 21.33], [2.144, 8.067, 21.192], [3.112, 10.822, 21.29], [4.265, 0.261, 22.299], [2.573, 2.839, 21.676], [3.808, 5.44, 21.439], [5.043, 8.016, 21.344]]}}], "notes_on_the_results": {"notes": ["in cells 1, 2, 3 and 4 the two interfaces together are rich in the semiconductor's anions, as the search could choose among a face's endings and add atoms; a real contact with fewer to draw on could have another barrier", "the search could add or remove atoms at the chemical potentials given, as if from a reservoir, and the interface energy includes what that gained; had the two crystals been their only source, with pure elements left over, the same cells would give 0.60 J/m², or less if those elements reacted in turn", "in cell 3 the thin contact has sheared, changed its structure or lost its order, as most atoms in its middle have left its crystal's sites, and the interface energy includes what that gained"]}, "run_times": ["structure search with the learned potential PET-MAD, 5 runs (54 to 185 atoms): 399 to 1,009 s each on 16 vCPUs (AMD EPYC, Intel Xeon).", "r²SCAN relaxation in our DFT code, 2 runs (54 to 143 atoms): 34 to 194 s each on 16 vCPUs (AMD EPYC).", "r²SCAN single point in our DFT code (143 atoms): 732 s on 16 vCPUs (AMD EPYC).", "r²SCAN relaxation in our DFT code, 2 runs (174 to 185 atoms): 462 to 584 s each on 60 vCPUs (AMD EPYC).", "r²SCAN single point in our DFT code, 2 runs (174 to 185 atoms): 246 to 311 s each on 60 vCPUs (AMD EPYC, Intel Xeon).", "r²SCAN single point in our DFT code (54 atoms): 79 s on 16 vCPUs (Intel Xeon)."]}